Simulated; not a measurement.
{"formula": "LiHoSn", "space_group": "P6_3mc", "property": "band gap", "method": {"name": "HSE06, without phonons or spin–orbit coupling", "program": "our DFT code", "known_error": "In our tests HSE06 closed several narrow gaps, of up to 0.3 eV, and an optical one of 0.75 eV. A zero can also be false where the real crystal has a lower symmetry."}, "notes": ["The remaining notes are on the crystal's structure and ground state.", "Ho is calculated as trivalent, with its 4f electrons held in the core, so their moment and levels are left out. Its PAW file is pslibrary's, regenerated with an added f projector that was set by agreement with VASP.", "The ground state's values with spin–orbit coupling are our DFT code's without it, plus the changes that VASP finds in r²SCAN, since our DFT code can't add it with our PAW files that hold 4f electrons in the core."], "structure": {"cell": {"a": 9.291, "c": 7.294}, "sites": [["Li", "2b", "1/3", "2/3", 0], ["Li", "6c", 0.1668, 0.8332, 0.3834], ["Ho", "2a", 0, 0, 0.174], ["Ho", "6c", 0.4884, 0.5116, 0.6802], ["Sn", "2b", "1/3", "2/3", 0.4152], ["Sn", "6c", 0.1667, 0.8333, 0.9437]], "relaxed_in": "r²SCAN", "starting_structure": "a calculated one from the Materials Project"}, "values": {"band_gap_eV": 0.0}, "ground_state": {"method": "r²SCAN", "program": "our DFT code", "energy_above_hull_meV_per_atom": 0, "band_gap_eV": 0.0, "band_gap_with_spin_orbit_eV": 0.0, "magnetic_order_without_4f_moments": "none"}, "run_times": {"this_property": ["Our DFT code, HSE06 single point with band energies (24 atoms, 36 k-points, bands at 3 k-points): 5.3 min on 32 vCPUs (Intel Xeon)."]}}